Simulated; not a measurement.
{"formula": "PbCl2", "space_group": "Pnma", "property": "electric field gradients and quadrupole couplings", "method": {"name": "r²SCAN+rVV10", "program": "dft", "known_error": "In our tests on 74 crystals, 83 quadrupole couplings of various elements lay typically 10% from the measured ones, and within 25% four times in five, though small ones can be far off."}, "notes": ["The gradients are for atoms at rest. Vzz is the tensor's principal value of largest size. A coupling is the size of eQVzz/h, for the isotope's tabulated quadrupole moment Q (Stone, IAEA, INDC(NDS)-0833, 2021). A site's number counts its element's sites in the structure's order.", "Spin–orbit coupling is left out, which can move the gradients at and beside Pb. In our tests it moved some heavy elements' by next to nothing, and Bi's in Bi₂Se₃ by over half.", "We haven't compared a gradient at Pb with measurement, so the known error doesn't cover it.", "The remaining notes are on the crystal's structure and ground state.", "Without spin–orbit coupling, the gap in r²SCAN+rVV10 of a halide of Tl or Pb is typically about 10% too narrow.", "With spin–orbit coupling a gap in r²SCAN+rVV10 is usually too narrow, so it needn't be nearer the real one than the gap without."], "caution": "Some of these results are doubtful; see the notes after them.", "values": {"sites": {"Pb": {"Vzz_1e21_V_per_m2": 3.84, "asymmetry": 1.0}, "Cl1": {"Vzz_1e21_V_per_m2": 1.72, "asymmetry": 0.73, "Vzz_axis": "at 15° to its shortest bond (to Pb)", "isotope": "35Cl", "quadrupole_coupling_size_MHz": 3.4, "highest_NQR_line_MHz": 1.85}, "Cl2": {"Vzz_1e21_V_per_m2": -3.26, "asymmetry": 0.4, "Vzz_axis": "at 89° to its shortest bond (to Pb)", "isotope": "35Cl", "quadrupole_coupling_size_MHz": 6.45, "highest_NQR_line_MHz": 3.31}}}, "structure": {"cell": {"a": 7.564, "b": 4.52, "c": 9.05}, "sites": [["Pb", "4c", 0.2382, 0.25, 0.0966], ["Cl", "4c", 0.0207, 0.25, 0.8382], ["Cl", "4c", 0.1422, 0.25, 0.4247]], "relaxed_in": "r²SCAN+rVV10", "starting_structure": "a measured one from the Crystallography Open Database"}, "ground_state": {"method": "r²SCAN+rVV10", "program": "dft", "energy_above_hull_meV_per_atom": 0, "magnetic_order": "none"}, "notes_on_the_results": {"notes": ["By Löwdin's projections, Cl1's p orbital along the axis of Vzz holds 1.79 electrons, and the two across it 1.85 each on average; Cl2's p orbital along the axis of Vzz holds 1.86 electrons, and the two across it 1.80 each on average. These counts move charge from anions to cations, so they compare only between sites with like neighbours, and to about 0.03 electron. In our tests an imbalance of under 0.2 electron followed the gradient poorly.", "Where the asymmetry is near 1, Vzz's sign and axis say little."]}, "run_times": {"this_property": ["r²SCAN+rVV10 single point with electric field gradients (12 atoms, 120 k-points): 19 s on 4 vCPUs (AMD EPYC).", "r²SCAN+rVV10 single point (12 atoms, 120 k-points): 29 s on 4 vCPUs (AMD EPYC).", "Together these used 3.2 vCPU-minutes."]}}